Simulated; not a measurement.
{"formula": "KCdSb", "space_group": "P4/nmm", "property": "effective masses", "method": {"name": "r²SCAN+rVV10 without spin–orbit coupling or phonons, as the bare bands' conductivity masses, averaged over each edge's carriers at 300 K", "program": "The DFT code and BoltzTraP2 26.3.1", "known_error": "Our tests don't cover masses that fail their checks, or that are from a gap under 0.1 eV."}, "notes": ["Carrier masses, by BoltzTraP2 on the DFT code's bands in r²SCAN+rVV10 without spin–orbit coupling, whose gap is 0.07 eV. They are averaged over the carriers in all of a band edge's valleys at 300 K, with one relaxation time. The figures in these notes are only a guide, and aren't given as values.", "The remaining notes are on the crystal's structure and ground state.", "A real form can lie above another if it is made at high pressure or temperature. DFT can also misrank two forms, as r²SCAN puts rutile above anatase, and hcp Co above bcc."], "caution": "Some of these results are doubtful; see the notes after them.", "values": {"electron_mass_mₑ": null, "hole_mass_mₑ": null}, "structure": {"origin_choice": 2, "cell": {"a": 4.786, "c": 8.218}, "sites": [["K", "2c", 0.25, 0.25, 0.3431], ["Cd", "2a", 0.75, 0.25, 0], ["Sb", "2c", 0.25, 0.25, 0.7877]], "relaxed_in": "r²SCAN+rVV10", "starting_structure": "a calculated one from the Materials Project"}, "ground_state": {"method": "r²SCAN+rVV10", "program": "dft", "energy_above_hull_meV_per_atom": 6, "magnetic_order": "none"}, "notes_on_the_results": {"notes": ["Electrons, whose edge lies at Γ: 0.12 mₑ in the ab plane and 6.88 along c, with a harmonic mean of 0.18. Their density-of-states mass, with all bands and valleys, is 0.41 mₑ. At the edge's own wavevector, the next band lies 0.92 eV higher. Among the states within 0.1 eV of the edge, that vertical distance falls to about 0.91 eV.", "Holes, whose edge lies at Γ: 0.27 mₑ in the ab plane and 47.1 along c, with a harmonic mean of 0.41. Their density-of-states mass, with all bands and valleys, is 2.36 mₑ. Two bands meet at the edge.", "With a gap under 0.1 eV the masses are unsure, since a slight error in the levels could close it, or change a light mass greatly.", "The remaining notes are on the crystal's structure and ground state.", "The crystal lies 6 meV per atom above another structure of this formula, one built by analogy with a form of NaCdSb, in space group Pnma.", "In r²SCAN+rVV10, a gap as narrow as this crystal's is often half the real one, or less."]}, "run_times": {"this_property": ["r²SCAN+rVV10 single point with band energies, 2 runs (6 atoms, 256 k-points): 12 s (bands at 1 k-point) and 14 s (bands at 40 k-points) on 4 vCPUs (AMD EPYC).", "r²SCAN+rVV10 single point with band energies, 5 runs (6 atoms, 256 k-points): from 7 s (bands at 111 k-points) to 11 s (bands at 320 k-points) on 16 vCPUs (AMD EPYC), summing to 45 s.", "BoltzTraP2, band interpolation and Boltzmann transport (6 atoms, 3 bands, 617 irreducible k-points): 20 s on 4 vCPUs (AMD EPYC).", "Together these used 15 vCPU-minutes."]}}